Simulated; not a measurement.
{"material": "amorphous SiO₂/largely crystalline HfO₂ with an oxide layer of 75% Sr and 25% Mg", "family": "dipole layers between amorphous silica and largely crystalline hafnia", "design": {"dopant": "Mg", "codopant": "Sr", "share": 75}, "added_cations_1e14_per_cm2": {"Mg": 1.81, "Sr": 5.44}, "method": "Learned potentials made this structure. NEP89 quenched the two films, and PET-MAD relaxed them, and then, with every mass set to 25 u, melted the middle of the stack at 5000 K, held it at 3200 K for 4.5 ps, cooled it to 1400 K in 9 ps and then to 100 K, and relaxed it. r²SCAN at 500 eV (PAW, Γ point, dipole correction) then relaxed it for up to 12 steps, towards 0.12 eV/Å. Atoms tagged 0 stayed where the potentials put them, and those tagged 2 moved as one body. The undoped stacks' and crystalline oxides' values were calculated beforehand in the DFT code, with the same PAW files. A threshold shift is the vacuum step of a blank, which is the same stack with a layer of HfO₂, less this stack's.", "check_against_measurements": "This method missed its check: for six elements, differences between mean shifts were 0.32 V off, where 0.25 was allowed and predicting no change gives 0.44. That supports a large change's direction, and not its size. The other quantities are unchecked. Measured with Sr alone, in other stacks: the most negative of five caps of unknown dose (Kirsch et al., Applied Physics Letters, 2008), whose shifts were 0.25 to 0.6 V in size (Sivasubramani et al., VLSI Symposium 2007).", "limits": "There is no silicon channel, gate metal or fixed charge, and the layer was put at the interface by hand. The potentials have no explicit long-range electrostatics. PET-MAD's energies favour large dipoles more than r²SCAN's do, so it probably exaggerates differences between layers. The slab's free faces can set its gap. The melt's height is fixed by an assumed volume for each oxide, which the added thickness mostly repeats.", "note": "This is one small glass. Its step scatters from glass to glass by 0.6 to 1.2 V, depending on the layer, so only the mean of many is a prediction. A state's shares are as the DFT code divides it among the atoms, and another division would give other shares.", "zero_of_the_shifts": "The blank only adds HfO₂ to HfO₂, which should shift nothing, yet its vacuum step lies 0.26 ± 0.05 V from that of the stack with no layer, for an unknown cause. So the zero of these shifts is unsure by about that much, and those from the blank were mostly more negative than the measured ones.", "threshold_shift_of_all_cells_V": {"mean": -1.016, "standard_error": 0.078, "cells": 127, "mean_from_the_stack_with_no_layer": -0.744}, "r2SCAN": {"vacuum_step_hafnia_less_silica_eV": 0.387, "slab_gap_eV": 3.645, "highest_filled_state_shares": {"O": 0.92, "Si": 0.0, "Hf": 0.04, "Sr": 0.03, "Mg": 0.01}, "lowest_empty_state_shares": {"O": 0.7, "Si": 0.25, "Hf": 0.0, "Sr": 0.04, "Mg": 0.01}, "threshold_shift_V": -1.809, "largest_force_left_eV_per_angstrom": 0.085, "dopants": {"Mg": {"effective_coordination_number": 3.99, "oxygen_bond_angstrom": 1.98, "share_of_its_oxygens_on_Si": 0.5, "share_of_its_oxygens_on_Hf": 0.33}, "Sr": {"effective_coordination_number": 4.69, "oxygen_bond_angstrom": 2.464, "share_of_its_oxygens_on_Si": 0.57, "share_of_its_oxygens_on_Hf": 0.43}}, "Si_O_Si_bridges": 43, "oxygens_on_one_Si": 10, "O_O_bonds": 0}, "structure_from_the_learned_potentials": {"cell_angstrom": [10.5, 10.5, 29.0], "elements": "O O Si O O O O O O Si Si O Si Si Si O O O Si O O O Si O O O Si Si O O Si O O O Si O Si O O Si O O O O O Si O Si O Si Si O O Si Si Si O O O O O Si O O O O Si Si O O O O Hf Hf O Hf O O Hf O Hf O O Hf Hf O Hf O Hf O O O O O O Hf O O O O O Hf O Hf O O Hf Hf O O Hf O O O O O O O O O Hf O O O O Hf O O Hf Hf Hf O O Hf O Hf Hf O O O O O Hf O O O O Sr Mg O Sr Sr Mg Sr Sr O O Sr O O", "tags": "1000010001111101010001000001111010010001110111011001110010010001001010101112121211112221212222111111221111212121222121221211221211112222222211221111111111111111", "positions_angstrom": [[5.368, 4.615, 10.321], [2.27, 1.735, 8.554], [4.449, 5.534, 6.356], [8.019, 7.15, 5.364], [8.524, 3.012, 6.588], [5.974, 3.72, 14.673], [5.318, 6.712, 5.616], [0.569, 9.319, 8.804], [6.514, 10.289, 7.854], [2.739, 0.738, 9.764], [0.47, 7.476, 12.494], [5.922, 8.676, 9.955], [9.636, 1.347, 14.105], [1.255, 0.041, 12.224], [6.81, 8.898, 8.672], [4.634, 1.47, 13.435], [5.598, 1.404, 5.991], [8.351, 9.053, 9.326], [6.651, 0.181, 6.256], [6.735, 7.722, 7.562], [9.37, 0.597, 8.008], [2.718, 10.311, 12.88], [8.494, 4.187, 7.701], [1.124, 5.967, 8.48], [9.398, 8.479, 7.055], [2.342, 7.92, 7.333], [1.857, 1.486, 6.966], [9.753, 3.596, 10.334], [3.914, 1.096, 10.833], [9.424, 7.231, 12.728], [8.32, 2.799, 12.027], [7.057, 4.287, 8.401], [4.372, 4.862, 12.666], [2.818, 5.676, 6.262], [5.484, 4.293, 8.746], [10.411, 6.358, 16.054], [4.62, 2.615, 6.489], [8.17, 0.663, 5.819], [8.886, 5.684, 7.285], [5.472, 8.204, 11.458], [0.482, 9.128, 12.184], [4.332, 7.091, 11.261], [1.88, 10.378, 6.734], [5.066, 9.607, 12.164], [0.661, 4.297, 10.576], [1.421, 5.638, 10.071], [4.791, 5.529, 7.952], [1.078, 7.329, 15.437], [6.697, 7.643, 12.292], [1.972, 9.331, 7.968], [1.638, 6.504, 7.013], [8.632, 4.311, 11.355], [0.547, 1.076, 13.258], [4.245, 5.459, 11.196], [9.27, 1.555, 6.684], [6.573, 7.714, 5.942], [1.03, 6.844, 11.084], [0.367, 1.914, 6.407], [4.869, 4.063, 5.757], [6.844, 2.342, 11.937], [4.868, 2.918, 8.091], [9.285, 6.987, 6.402], [3.149, 9.836, 8.96], [6.818, 1.348, 16.275], [9.59, 3.572, 8.729], [6.321, 9.27, 5.469], [4.16, 0.428, 12.344], [9.541, 9.507, 8.311], [1.423, 0.603, 10.727], [3.066, 2.214, 6.169], [2.945, 5.22, 10.272], [0.346, 6.641, 6.011], [4.984, 4.217, 19.485], [8.381, 4.164, 19.556], [10.232, 0.39, 19.99], [3.175, 0.648, 22.099], [6.72, 0.265, 19.967], [8.425, 9.74, 21.62], [4.942, 9.383, 19.457], [6.674, 7.335, 23.633], [10.218, 1.657, 18.342], [8.997, 2.792, 13.55], [10.026, 5.628, 19.929], [6.661, 1.516, 18.285], [10.175, 5.896, 22.11], [3.171, 4.522, 23.584], [8.428, 3.231, 23.206], [4.795, 5.454, 17.79], [4.926, 8.483, 23.204], [6.695, 8.285, 19.585], [1.426, 7.012, 21.818], [4.924, 1.767, 21.813], [4.926, 7.014, 21.815], [3.173, 9.772, 23.567], [8.372, 7.965, 17.778], [8.434, 9.322, 19.49], [1.424, 0.307, 17.912], [2.98, 8.361, 19.373], [0.528, 8.824, 15.634], [10.378, 8.336, 19.238], [10.174, 7.334, 23.633], [3.175, 5.895, 22.11], [3.141, 0.382, 19.976], [1.43, 4.237, 19.508], [5.064, 2.818, 17.963], [3.423, 1.745, 16.197], [6.674, 5.898, 22.107], [3.264, 1.709, 18.165], [10.179, 2.082, 23.627], [6.688, 3.041, 19.822], [8.425, 8.486, 23.205], [8.47, 2.709, 18.044], [8.43, 4.49, 21.627], [1.429, 1.766, 21.808], [1.421, 9.738, 21.62], [10.19, 3.088, 19.815], [6.677, 9.778, 23.576], [4.93, 7.988, 17.865], [4.93, 9.739, 21.621], [10.18, 4.524, 23.584], [1.437, 9.645, 19.545], [3.175, 2.078, 23.633], [6.642, 5.606, 19.828], [1.401, 5.796, 18.206], [4.921, 4.488, 21.628], [4.924, 3.231, 23.208], [4.912, 0.286, 18.098], [6.676, 4.525, 23.578], [3.247, 6.762, 18.161], [6.622, 6.797, 17.901], [9.969, 6.623, 18.057], [3.282, 5.67, 19.96], [8.424, 7.015, 21.816], [10.177, 0.647, 22.1], [6.675, 2.084, 23.629], [1.425, 8.482, 23.204], [6.675, 0.649, 22.101], [3.178, 7.332, 23.636], [10.174, 9.776, 23.575], [8.426, 1.766, 21.813], [8.372, 5.342, 17.862], [3.196, 3.168, 19.666], [1.428, 3.231, 23.206], [1.425, 4.487, 21.625], [1.366, 7.068, 13.789], [6.671, 6.576, 15.878], [8.646, 0.158, 13.743], [4.524, 5.566, 15.185], [5.4, 3.186, 12.878], [1.361, 2.844, 17.965], [8.4, 9.311, 11.872], [7.661, 5.994, 13.594], [5.185, 1.979, 15.409], [1.799, 0.305, 15.432], [8.384, 9.664, 15.942], [9.442, 2.109, 10.991], [2.555, 7.038, 16.159], [8.044, 3.524, 15.891], [9.984, 1.485, 15.672], [8.552, 0.19, 18.072]]}, "structure_after_r2SCAN": {"cell_angstrom": [10.5, 10.5, 29.0], "elements": "O O Si O O O O O O Si Si O Si Si Si O O O Si O O O Si O O O Si Si O O Si O O O Si O Si O O Si O O O O O Si O Si O Si Si O O Si Si Si O O O O O Si O O O O Si Si O O O O Hf Hf O Hf O O Hf O Hf O O Hf Hf O Hf O Hf O O O O O O Hf O O O O O Hf O Hf O O Hf Hf O O Hf O O O O O O O O O Hf O O O O Hf O O Hf Hf Hf O O Hf O Hf Hf O O O O O Hf O O O O Sr Mg O Sr Sr Mg Sr Sr O O Sr O O", "tags": "1000010001111101010001000001111010010001110111011001110010010001001010101112121211112221212222111111221111212121222121221211221211112222222211221111111111111111", "positions_angstrom": [[5.378, 4.586, 10.317], [2.27, 1.735, 8.554], [4.449, 5.534, 6.356], [8.019, 7.15, 5.364], [8.524, 3.012, 6.588], [5.957, 3.614, 14.589], [5.318, 6.712, 5.616], [0.569, 9.319, 8.804], [6.514, 10.289, 7.854], [2.741, 0.734, 9.759], [0.482, 7.426, 12.402], [5.945, 8.621, 9.958], [9.612, 1.206, 14.062], [1.233, -0.017, 12.157], [6.81, 8.898, 8.672], [4.637, 1.374, 13.383], [5.598, 1.404, 5.991], [8.349, 9.052, 9.311], [6.651, 0.181, 6.256], [6.735, 7.722, 7.562], [9.37, 0.597, 8.008], [2.699, 10.224, 12.791], [8.494, 4.187, 7.701], [1.124, 5.967, 8.48], [9.398, 8.479, 7.055], [2.342, 7.92, 7.333], [1.857, 1.486, 6.966], [9.738, 3.556, 10.337], [3.933, 1.052, 10.81], [9.438, 7.147, 12.612], [8.29, 2.69, 11.982], [7.057, 4.287, 8.401], [4.295, 4.749, 12.619], [2.818, 5.676, 6.262], [5.484, 4.293, 8.746], [10.398, 6.137, 15.85], [4.62, 2.615, 6.489], [8.17, 0.663, 5.819], [8.886, 5.684, 7.285], [5.456, 8.102, 11.446], [0.463, 9.073, 12.084], [4.302, 7.012, 11.204], [1.88, 10.378, 6.734], [5.045, 9.502, 12.147], [0.634, 4.277, 10.585], [1.428, 5.583, 10.046], [4.791, 5.529, 7.952], [1.024, 7.183, 15.295], [6.661, 7.504, 12.282], [1.972, 9.331, 7.968], [1.638, 6.504, 7.013], [8.602, 4.231, 11.36], [0.52, 0.992, 13.199], [4.209, 5.38, 11.172], [9.27, 1.555, 6.684], [6.573, 7.714, 5.942], [1.071, 6.828, 10.997], [0.367, 1.914, 6.407], [4.869, 4.063, 5.757], [6.813, 2.246, 11.837], [4.868, 2.918, 8.091], [9.285, 6.987, 6.402], [3.149, 9.836, 8.96], [6.834, 1.129, 16.097], [9.59, 3.572, 8.729], [6.321, 9.27, 5.469], [4.154, 0.338, 12.306], [9.541, 9.507, 8.311], [1.412, 0.608, 10.688], [3.066, 2.214, 6.169], [2.942, 5.113, 10.21], [0.346, 6.641, 6.011], [4.996, 3.915, 19.288], [8.404, 3.846, 19.383], [10.236, 0.054, 19.79], [3.199, 0.305, 21.912], [6.757, -0.056, 19.776], [8.449, 9.396, 21.434], [4.95, 9.085, 19.28], [6.698, 6.991, 23.447], [10.232, 1.35, 18.143], [8.958, 2.648, 13.502], [10.061, 5.298, 19.736], [6.686, 1.218, 18.11], [10.199, 5.552, 21.924], [3.195, 4.178, 23.397], [8.452, 2.888, 23.02], [4.804, 5.184, 17.601], [4.95, 8.139, 23.018], [6.71, 7.98, 19.408], [1.45, 6.668, 21.631], [4.948, 1.423, 21.627], [4.95, 6.67, 21.629], [3.197, 9.428, 23.38], [8.405, 7.667, 17.644], [8.465, 9.029, 19.308], [1.452, -0.009, 17.736], [2.997, 8.046, 19.23], [0.358, 8.641, 15.414], [10.434, 8.01, 19.035], [10.198, 6.99, 23.446], [3.199, 5.551, 21.924], [3.174, 0.056, 19.782], [1.45, 3.91, 19.321], [5.086, 2.532, 17.75], [3.412, 1.441, 16.049], [6.698, 5.555, 21.921], [3.284, 1.392, 18.01], [10.203, 1.738, 23.44], [6.695, 2.73, 19.632], [8.449, 8.142, 23.018], [8.488, 2.409, 17.884], [8.454, 4.147, 21.441], [1.453, 1.422, 21.622], [1.445, 9.394, 21.433], [10.214, 2.759, 19.63], [6.701, 9.434, 23.39], [4.931, 7.696, 17.7], [4.954, 9.395, 21.434], [10.204, 4.18, 23.398], [1.454, 9.331, 19.374], [3.199, 1.735, 23.447], [6.659, 5.294, 19.644], [1.421, 5.447, 17.982], [4.945, 4.144, 21.441], [4.948, 2.887, 23.022], [4.948, -0.016, 17.913], [6.7, 4.181, 23.392], [3.238, 6.476, 18.018], [6.64, 6.535, 17.796], [9.998, 6.313, 17.892], [3.287, 5.345, 19.769], [8.448, 6.671, 21.629], [10.201, 0.303, 21.914], [6.699, 1.741, 23.443], [1.449, 8.138, 23.018], [6.699, 0.305, 21.915], [3.202, 6.988, 23.45], [10.198, 9.432, 23.389], [8.45, 1.422, 21.627], [8.386, 5.049, 17.688], [3.226, 2.846, 19.488], [1.452, 2.887, 23.02], [1.449, 4.143, 21.438], [1.398, 6.968, 13.656], [6.721, 6.435, 15.735], [8.628, 0.031, 13.654], [4.562, 5.52, 15.063], [5.377, 3.084, 12.824], [1.386, 2.528, 17.786], [8.361, 9.173, 11.83], [7.765, 5.862, 13.591], [5.171, 1.847, 15.362], [1.773, 0.053, 15.318], [8.334, 9.341, 15.77], [9.429, 2.049, 10.934], [2.482, 6.98, 16.064], [7.998, 3.331, 15.806], [9.987, 1.313, 15.616], [8.559, -0.116, 17.868]]}, "run_times": ["melt and quench of 2 cells with the learned potential PET-MAD, 64 runs (160 atoms): 2,063 to 6,401 s each on 4 vCPUs (AMD EPYC, Intel Xeon).", "r²SCAN relaxation, 127 runs (160 atoms): 87 to 799 s each on 16 vCPUs (AMD EPYC, Intel Xeon).", "HSE06 single point, 4 runs (160 atoms): 402 to 529 s each on 16 vCPUs (AMD EPYC)."]}